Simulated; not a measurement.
{"formula": "LiNbO3", "space_group": "R3c", "property": "the electronic permittivity and Born charges in a chosen functional, on the same structure", "method": {"name": "the electrons' response, starting from the crystal as relaxed in r²SCAN", "program": "our DFT code", "settings": {"functional": "pbesol"}, "run_in": "PBEsol", "as_run": ["Our DFT code calculated the response to a field by perturbation theory in PBEsol, on the structure from r²SCAN."], "by_quantity": ["birefringence: PBEsol, on the structure from r²SCAN, of the electrons alone, at long wavelengths; in size", "electronic permittivity: PBEsol, on the structure from r²SCAN", "refractive index: PBEsol, on the structure from r²SCAN, of the electrons alone, at long wavelengths"], "in_general": "Perturbation theory in the chosen functional, with no U, gives the electrons' response to a uniform field, with local fields and exchange and correlation. The structure and magnetic order stay the ground state's, so a difference between functionals is the electrons' alone. Against about 20 crystals' measurements, the mean permittivity in PBEsol was typically 10% high, in r²SCAN 4% high and in HSE06 2% off, more at narrow gaps. Our DFT code, or in a repeat VASP, gives the permittivity and the Born charges, and our own scripts impose the crystal's symmetry and the charges' sum rule, and take square roots for the indices."}, "notes": ["Our DFT code calculated the response to a field by perturbation theory in PBEsol, on the structure from r²SCAN."], "structure": {"cell": {"a": 5.138, "c": 13.885}, "sites": [["Li", "6a", 0, 0, 0], ["Nb", "6a", 0, 0, 0.218], ["O", "18b", 0.0448, 0.3436, 0.281]], "relaxed_in": "r²SCAN", "starting_structure": "a measured one from the Crystallography Open Database"}, "values": {"electronic_permittivity_in_PBEsol": 5.36, "refractive_index_in_PBEsol": 2.315, "birefringence_in_PBEsol": 0.056}, "notes_on_the_results": {"notes": ["Electronic permittivity ε∞, with the ions held: 5.45 in the plane of a and b and 5.19 along c, with a mean of 5.36. Well below the gap and above the vibrations, the mean gives a refractive index of 2.315, and the birefringence is 0.056, with the lower index for a field along c.", "Born charges in e, as means over directions: Li +1.15, Nb +6.91, O −2.69 (principal values −5.17, −1.54 and −1.36)."]}, "run_times": {"this_calculation": ["Our DFT code, PBEsol single point (10 atoms, 108 k-points): 1 s on 4 vCPUs (AMD EPYC).", "Our DFT code, PBEsol DFPT permittivity and Born charges with their ground state (10 atoms, 108 k-points, 144-point k-mesh for the field's response in a reduced basis): 99 s on 4 vCPUs (Intel Xeon).", "Together these used 6.7 vCPU-minutes."]}}